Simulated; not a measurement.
{"series": "Reduction of W(VI) with n × chloride, at a net charge of 0, to W(V), with a proton for each electron", "what_changes": "the number of ligands, n", "about": "These values are gathered from the members' own records, and the series may have further members that aren't given here. A pair of members is compared in the methods that have both. The methods disagree on it if two put it in opposite orders, each by more than any stated margin, and it's otherwise too close to tell if one is within that margin. Signs are counted likewise. A percentage is null where the mean size is within the margin. Agreement between methods doesn't show that they're right.", "quantities": [{"quantity": "standard potential against the hydrogen electrode, in V, with 12 outer waters", "methods_and_checks": ["Single points in def2-TZVPD and SMD water, with any CCSD(T) in a local approximation (DLPNO) and near its basis limit, on B3LYP-D4's structures and vibrations of the lowest forms that a learned potential proposed, at 25 °C. Any CCSD(T) has ωB97M-V's outer waters. All methods share their arrangements, which scatter by about 6 kJ/mol a solute, so small differences between members may be chance. Against 76 potentials that were measured, or follow from measured constants, ωB97M-V's values with 12 outer waters were 0.20 V off on average (34% of their mean size), with a mean error of +0.12. The other methods' average misses were: PBE0-D3(BJ) 0.19, r²SCAN-D4 0.31, CCSD(T) 0.08 (on 12). Between like-charged cases that differ only in the ion or the ligand, the 104 changes were off by 35% of their measured mean size, and 96% of the 83 of 0.2 V or more had the right sign. Within one oxidation state, the 46 changes were off by 14% of their measured mean size, and 100% of the 35 of 0.2 V or more had the right sign. The check of ωB97M-V, whose marks were 0.3 V, 50% and 85%, was passed."], "members": [{"member": "n = 1", "note": "[WO₂Cl(OH)(H₂O)₂] + H⁺ + e⁻ ⇌ [WOCl(OH)₂(H₂O)₂].", "ωB97M-V": -0.18, "PBE0-D3(BJ)": -0.32, "r²SCAN-D4": -0.59}, {"member": "n = 2", "note": "[WO₂Cl₂(H₂O)₂] + H⁺ + e⁻ ⇌ [WOCl₂(OH)(H₂O)₂].", "ωB97M-V": 0.33, "PBE0-D3(BJ)": 0.26, "r²SCAN-D4": 0.01}], "agreement": {"margin": 0.05, "all methods": {"on_each_member's_sign": {"agree": 1, "disagree": 0, "too_close_to_tell": 1}, "on_each_pair's_order": {"agree": 1, "disagree": 0}}, "PBE0-D3(BJ) against ωB97M-V": {"on_each_member's_sign": {"agree": 2, "disagree": 0}, "on_each_pair's_order": {"agree": 1, "disagree": 0}, "mean_difference": -0.105, "mean_absolute_difference_as_percent_of_the_mean_size": 41.2, "mean_absolute_difference_in_changes_between_members_as_percent_of_their_mean_size": 13.7}, "r²SCAN-D4 against ωB97M-V": {"on_each_member's_sign": {"agree": 1, "disagree": 0, "too_close_to_tell": 1}, "on_each_pair's_order": {"agree": 1, "disagree": 0}, "mean_difference": -0.365, "mean_absolute_difference_as_percent_of_the_mean_size": 143.1, "mean_absolute_difference_in_changes_between_members_as_percent_of_their_mean_size": 17.6}}}, {"quantity": "standard potential against the hydrogen electrode, in V, with no outer waters", "methods_and_checks": ["Single points in def2-TZVPD and SMD water, with any CCSD(T) in a local approximation (DLPNO) and near its basis limit, on B3LYP-D4's structures and vibrations of the lowest forms that a learned potential proposed, at 25 °C. Each species' form was chosen by ωB97M-V, allowing for outer waters, and so needn't be its lowest without them, or in another method. Against 76 potentials that were measured, or follow from measured constants, ωB97M-V's values with no outer waters were 0.47 V off on average (83% of their mean size), with a mean error of +0.43. The other methods' average misses were: PBE0-D3(BJ) 0.36, r²SCAN-D4 0.27, LC-ωPBE-D3(BJ) 0.44, CCSD(T) 0.29 (on 12). Between like-charged cases that differ only in the ion or the ligand, the 104 changes were off by 29% of their measured mean size, and 99% of the 83 of 0.2 V or more had the right sign. Within one oxidation state, the 46 changes were off by 18% of their measured mean size, and 100% of the 35 of 0.2 V or more had the right sign. The check of ωB97M-V, whose marks were 0.3 V, 50% and 85%, was missed."], "members": [{"member": "n = 1", "note": "[WO₂Cl(OH)(H₂O)₂] + H⁺ + e⁻ ⇌ [WOCl(OH)₂(H₂O)₂].", "ωB97M-V": -0.2, "PBE0-D3(BJ)": -0.3, "r²SCAN-D4": -0.57, "LC-ωPBE-D3(BJ)": -0.12}, {"member": "n = 2", "note": "[WO₂Cl₂(H₂O)₂] + H⁺ + e⁻ ⇌ [WOCl₂(OH)(H₂O)₂].", "ωB97M-V": 0.04, "PBE0-D3(BJ)": -0.06, "r²SCAN-D4": -0.32, "LC-ωPBE-D3(BJ)": 0.13}], "agreement": {"margin": 0.05, "all methods": {"on_each_member's_sign": {"agree": 1, "disagree": 1}, "on_each_pair's_order": {"agree": 1, "disagree": 0}}, "PBE0-D3(BJ) against ωB97M-V": {"on_each_member's_sign": {"agree": 1, "disagree": 0, "too_close_to_tell": 1}, "on_each_pair's_order": {"agree": 1, "disagree": 0}, "mean_difference": -0.1, "mean_absolute_difference_as_percent_of_the_mean_size": 83.3, "mean_absolute_difference_in_changes_between_members_as_percent_of_their_mean_size": 0.0}, "r²SCAN-D4 against ωB97M-V": {"on_each_member's_sign": {"agree": 1, "disagree": 0, "too_close_to_tell": 1}, "on_each_pair's_order": {"agree": 1, "disagree": 0}, "mean_difference": -0.365, "mean_absolute_difference_as_percent_of_the_mean_size": 304.2, "mean_absolute_difference_in_changes_between_members_as_percent_of_their_mean_size": 4.2}, "LC-ωPBE-D3(BJ) against ωB97M-V": {"on_each_member's_sign": {"agree": 1, "disagree": 0, "too_close_to_tell": 1}, "on_each_pair's_order": {"agree": 1, "disagree": 0}, "mean_difference": 0.085, "mean_absolute_difference_as_percent_of_the_mean_size": 70.8, "mean_absolute_difference_in_changes_between_members_as_percent_of_their_mean_size": 4.2}}}]}